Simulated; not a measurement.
{"fragment": "N(CH3)2", "formula": "C2H6N", "face": "IrSi(011)", "about": "Part of a network of reactions for the thermal atomic layer deposition of IrSi on itself. The slab was cut from the crystal at rev-vdW-DF2's lattice (a = 5.556, b = 3.295, c = 6.265 Å), and is 7.4 Å thick, with its lowest 50% of atoms held and Si outermost. In rev-vdW-DF2 it had the lowest surface energy, by only 1 to 3%, of 38 endings of 9 low-index faces that aren't polar, each in its smallest cell, at chemical potentials midway between those of the film's equilibria with its two neighbouring solids. In rev-vdW-DF2's tests of this slab with Cl, CO and an adatom, a finer k-mesh than the energies' moved an energy of adsorption by up to 0.03 eV (1.6%), and more held layers by 0.07 eV (4.1%), where the percentages are of those energies' mean size.", "method": "Plane-wave PAW DFT. rev-vdW-DF2 made the structures and vibrations, from starts that learned potentials proposed, and r²SCAN+rVV10, optB88-vdW and RPBE are single points on those structures. optB88-vdW is close kin to rev-vdW-DF2, so their agreement shows little, and RPBE has no dispersion, so it binds large fragments too weakly. A star marks what is adsorbed. Each fragment is alone in its cell on a clean face, where a film that grows is crowded and rough. Energies are electronic, with no zero-point energy unless they say so. The slab is Ir48Si48, with its lowest 48 atoms held, in a cell of 1.57 nm² by 25 Å, with a dipole correction. Its k-mesh is 2×2 shifted for structures and 2×2 shifted for energies, which are extrapolated from a Gaussian smearing of 0.2 eV. Each energy had a search for lower electronic states. rev-vdW-DF2's also tested for a magnet, and the other methods have spin only where it found one. Free molecules and solids were relaxed in rev-vdW-DF2 too, in cells and meshes of their own, and each method has one cutoff for them and the slab. Atoms count as bonded within 1.22 times the sum of their covalent radii plus 0.1 Å, and hollows of different stacking aren't told apart. Wavenumbers are with the slab held still, so by the reduced mass the stretch of a bond to one of its atoms is too low, by up to about half where that atom is much the lighter.", "search": "The learned potential PET-MAD relaxed 112 starts, which were made by docking it at random sites. It then tried 64 changes to the lowest. Another learned potential relaxed 144 more starts. DFT relaxed 5 of the proposed structures.", "known_errors": ["Against 9 binding energies of H, O and small molecules on Ru, Rh and Ir, derived from measurements, the mean absolute error was 0.33 eV (29% of the mean size) in rev-vdW-DF2, 0.49 (43%) in r²SCAN+rVV10, 0.33 (29%) in optB88-vdW and 0.29 (25%) in RPBE. In rev-vdW-DF2, all of them were too strong. RPBE's error is mostly that of NH₃ and two alkanes, which it binds too weakly or not at all. In rev-vdW-DF2, 7 differences between them of over 0.2 eV (0.61 on average) were 25% off, and 100% had the right sign. So rev-vdW-DF2 missed our pass mark (0.2 eV and 25%, with differences under 50% off and 85% right in sign). Trends between faces are barely tested. No measured case had a halogen, a precursor or a large ligand, or was on Mo or a compound.", "A random 75 early fragments were searched again, about three times as hard and from another seed. In rev-vdW-DF2 that found a state over 0.1 eV lower (3% of a mean formation energy) in 6 of them, by at most 0.8 eV. The larger ones among them had had about 50 to 65 starts on PET-MAD, where later ones have 112."], "first_starts_that_became_something_else_on_PET-MAD": {"CH3NCH2* + H*": 11}, "formation_energy_eV": {"reaction": "2 CH4(g) + NH3(g) → N(CH3)2* + 2.5 H2(g)", "rev-vdW-DF2": 0.75, "r²SCAN+rVV10": 0.83, "optB88-vdW": 0.68, "RPBE": 1.71, "range": "1.03 eV, 104% of their mean size (0.15 eV without RPBE)", "signs": "agree"}, "in_rev-vdW-DF2": {"bonded": "N to 1 Si", "bonds_to_the_slab_Å": {"N5–Si(s)": [1.73]}, "own_bonds_Å": {"C1–H2": 1.11, "C1–H3": 1.1, "C1–H4": 1.11, "C1–N5": 1.45, "N5–C6": 1.45, "C6–H7": 1.1, "C6–H8": 1.11, "C6–H9": 1.1}, "bader_charge_e": -0.67, "bader_charges_e": {"C1": 0.34, "H2": 0.0, "H3": 0.02, "H4": 0.01, "N5": -1.41, "C6": 0.35, "H7": 0.01, "H8": 0.0, "H9": 0.01}, "work_function_eV": {"clean": 4.95, "with_it": 4.63}, "largest_move_of_a_slab_atom_Å": 0.24, "poses_and_their_eV_above_it_on_the_structures_mesh": [["N to 1 Si", 0.0], ["N to 1 Si", 0.02]], "structure_Å": "C1 0.00 0.00 2.64; H2 0.24 -0.69 3.47; H3 -0.69 -0.51 1.95; H4 -0.53 0.87 3.07; N5 1.21 0.41 1.95; C6 2.18 1.04 2.83; H7 2.48 0.34 3.63; H8 1.76 1.94 3.31; H9 3.08 1.32 2.27; Si(s) 1.40 0.23 0.24"}, "run_times": ["a search for a fragment's poses with the learned potential PET-MAD (105 atoms): 525 s on 16 vCPUs (AMD EPYC).", "relaxations with a learned potential, and not DFT (105 atoms): 23 s on one shared H100.", "rev-vdW-DF2 relaxation of a slab, 6 runs (96 to 105 atoms): 55 to 456 s each on 16 vCPUs (AMD EPYC, Intel Xeon).", "rev-vdW-DF2 single point on a slab, with a search for lower electronic states, 3 runs (96 to 105 atoms): 29 to 266 s each on 16 vCPUs (AMD EPYC).", "r²SCAN+rVV10 single point on a slab, with a search for lower electronic states, 2 runs (96 to 105 atoms): 116 to 516 s each on 16 vCPUs (AMD EPYC, Intel Xeon).", "optB88-vdW single point on a slab, with a search for lower electronic states, 2 runs (96 to 105 atoms): 31 to 99 s each on 16 vCPUs (AMD EPYC, Intel Xeon).", "RPBE single point on a slab, with a search for lower electronic states, 2 runs (96 to 105 atoms): 21 to 29 s each on 16 vCPUs (AMD EPYC).", "rev-vdW-DF2 force constants of an adsorbate by finite differences in the DFT code, 2 runs (105 atoms): 563 to 732 s each on 16 vCPUs (AMD EPYC, Intel Xeon)."]}